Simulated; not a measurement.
{"formula": "C12H11NO2S", "space_group": "P-1", "property": "orbital make-up of the electronic states", "method": {"name": "r²SCAN+rVV10, with Löwdin's projections of the states", "program": "our DFT code", "known_error": "In our tests on 61 crystals, our DFT code and VASP agreed within 0.05 eV on a centre and 1 point on a share nine times in ten, but another choice of orbitals often changes a share by 10 to 60% of itself, and typically moves a centre by 0.1 eV, or by 0.3 for an early metal's d and 0.7 for a metal's p."}, "notes": ["Our DFT code projects the states on free atoms' orbitals, made orthogonal by Löwdin's method, and our own script averages over energy, so counts and shares are approximate.", "A shell's centre is the mean energy of the middle 80% of its filled states, over all its element's atoms, and its marks are the means around their 10% and 90% points. Its count includes its share of the bonds, so a formally empty shell has one too.", "What a shell has below the lowest energy that is counted, as in the 2s bands of N, O and F, is left out, so its count can be short.", "Energies are from the valence-band top, and states are counted down to −12 eV. A shell may have gaps between its marks, so its centre is a mean and needn't be a level. Weight in a distant band can pull a mark far out, and the centre too.", "The shares of the highest filled and the lowest empty state are means over any states that are degenerate with them. Those within 0.3 eV can differ, since a flatter band nearby can outweigh that state.", "The rest of the states lies in shells that aren't named, such as most elements' outer s, or in no orbital, as between the atoms.", "The remaining notes are on the crystal's structure and ground state.", "In a crystal of molecules, the gap in r²SCAN+rVV10 was typically 35 to 45% narrower than by G₀W₀ in our tests."], "values": {"filled_shells": {"C 2p": {"electrons_per_atom": 2.7, "centre_eV": -5.54, "lower_mark_eV": -9.6, "upper_mark_eV": -1.8}, "H 1s": {"electrons_per_atom": 0.6, "centre_eV": -5.93, "lower_mark_eV": -9.7, "upper_mark_eV": -3.4}, "O 2p": {"electrons_per_atom": 4.1, "centre_eV": -5.27, "lower_mark_eV": -8.7, "upper_mark_eV": -1.9}, "N 2p": {"electrons_per_atom": 3.5, "centre_eV": -4.05, "lower_mark_eV": -5.2, "upper_mark_eV": -2.6}, "S 3p": {"electrons_per_atom": 3.8, "centre_eV": -3.73, "lower_mark_eV": -7.2, "upper_mark_eV": -0.4}}, "shares_within_0.3_eV_of_the_valence_band_top_percent": {"C 2p": 56, "S 3p": 24, "O 2p": 13, "N 2p": 3, "H 1s": 3, "the rest": 1}, "shares_within_0.3_eV_of_the_conduction_band_bottom_percent": {"C 2p": 73, "N 2p": 13, "O 2p": 4, "S 3p": 3, "H 1s": 1, "the rest": 5}, "shares_of_the_highest_filled_state_percent": {"C 2p": 62, "S 3p": 18, "O 2p": 12, "N 2p": 4, "H 1s": 2, "the rest": 1}, "shares_of_the_lowest_empty_state_percent": {"C 2p": 72, "N 2p": 12, "O 2p": 5, "S 3p": 3, "H 1s": 2, "the rest": 5}}, "structure": {"cell": {"a": 7.693, "b": 7.828, "c": 9.915, "alpha": 99.85, "beta": 96.85, "gamma": 106.06}, "sites": [["C", "2i", 0.0427, 0.3868, 0.3069], ["C", "2i", 0.0613, 0.6718, 0.8045], ["C", "2i", 0.169, 0.4495, 0.4327], ["C", "2i", 0.1864, 0.3282, 0.5192], ["C", "2i", 0.227, 0.0937, 0.6977], ["C", "2i", 0.2668, 0.5945, 1.0171], ["C", "2i", 0.2688, 0.7599, 0.3929], ["C", "2i", 0.2832, 0.6313, 0.4744], ["C", "2i", 0.3408, 0.2083, 0.1492], ["C", "2i", 0.3155, 0.3845, 0.6404], ["C", "2i", 0.4137, 0.6889, 0.5978], ["C", "2i", 0.4322, 0.5668, 0.6796], ["H", "2i", 0.0981, 0.1891, 0.4885], ["H", "2i", 0.0842, 0.089, 0.7017], ["H", "2i", 0.1501, 0.4928, 0.0373], ["H", "2i", 0.2567, 0.2055, 0.052], ["H", "2i", 0.253, 0.1553, 0.2206], ["H", "2i", 0.238, 0.022, 0.5959], ["H", "2i", 0.2772, 0.0316, 0.778], ["H", "2i", 0.3366, 0.5348, 0.9416], ["H", "2i", 0.3623, 0.6606, 0.1141], ["H", "2i", 0.4329, 0.1262, 0.1296], ["H", "2i", 0.4986, 0.1713, 0.3738], ["O", "2i", 0.3431, 0.2778, 0.7283], ["O", "2i", 0.4449, 0.3945, 0.2024], ["N", "2i", 0.2594, 0.8705, 0.3303], ["S", "2i", 0.1937, 0.7746, 0.9581]], "relaxed_in": "r²SCAN+rVV10", "starting_structure": "a measured one from the Crystallography Open Database"}, "ground_state": {"method": "r²SCAN+rVV10", "program": "our DFT code", "energy_above_hull_meV_per_atom": 324, "magnetic_order": "none"}, "notes_on_the_results": {"notes": ["The remaining notes are on the crystal's structure and ground state.", "Its volume ends 7% smaller than in the measured structure from which it began. The calculation leaves out thermal and zero-point expansion."]}, "run_times": {"this_property": ["Our DFT code, r²SCAN+rVV10 single point with density of states (54 atoms, 48 k-points, 384-point k-mesh for the density of states): 97 s on 16 vCPUs (AMD EPYC)."]}}